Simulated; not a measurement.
{"formula": "Zr2CuZn", "space_group": "P4/mmm", "property": "Bader charges", "method": {"name": "r²SCAN, with Bader's analysis of the density", "program": "our DFT code", "known_error": "In our tests on over 100 crystals, our DFT code's and VASP's mean charges of an element differed by 0.01 e in the median, and by about 0.3 e at most, in perchlorates, where our DFT code's match a calculation with all the electrons."}, "notes": ["A Bader charge is not an oxidation state: in a salt it's usually smaller, and in an alloy it also counts how the atoms share the space.", "Our own script averages the atoms' charges, and gives any maximum of the density on a bond between two like atoms of a non-metal or metalloid to those atoms.", "Electrons between the atoms, as in an electride, count as an atom's unless the density has a maximum there."], "structure": {"cell": {"a": 3.255, "c": 6.715}, "sites": [["Zr", "2g", 0, 0, 0.2448], ["Cu", "1c", 0.5, 0.5, 0], ["Zn", "1d", 0.5, 0.5, 0.5]], "relaxed_in": "r²SCAN", "starting_structure": "a calculated one from the Alexandria database"}, "values": {"mean_charges_e": {"Zr": 1.15, "Cu": -1.21, "Zn": -1.1}, "mean_basin_volumes_Å3": {"Zr": 16.4, "Cu": 18.8, "Zn": 19.6}}, "ground_state": {"method": "r²SCAN", "program": "our DFT code", "energy_above_hull_meV_per_atom": 46, "magnetic_order": "none"}, "run_times": {"this_property": ["Our DFT code, r²SCAN single point with Bader charges (4 atoms, 2,800 k-points): 19 s on 4 vCPUs (AMD EPYC)."]}}